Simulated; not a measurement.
{"formula": "Tl2InPuCl8", "space_group": "P2/m", "property": "refractive index and optical absorption", "method": {"name": "r²SCAN+rVV10 by independent particles, moved to HSE06's gap, without excitons, local fields, phonons or spin–orbit coupling", "program": "dft", "known_error": "We have no test on magnets, and in our tests on 54 other crystals with direct gaps over 1.2 eV, it missed the refractive index measured below the gap by 3% on average."}, "notes": ["Spin–orbit coupling, which is left out, splits a partly filled f shell, and may change the gap and this spectrum markedly.", "The onsets share the error of HSE06's gap. We have no test on such magnets, and in our tests on four magnetic dioxides of actinides HSE06 missed the measured gap by 0.3 eV on average.", "Coordinates of k are in the reciprocal axes of the conventional cell.", "The remaining notes are on the crystal's structure and ground state.", "A partly filled 5f shell has several states in r²SCAN, and a calculation can end in one that is up to 0.1 eV per atom above the lowest, with another gap and another ranking of the magnetic orders.", "r²SCAN puts the filled 5f levels of plutonium too high and the empty ones too low, so the real gap may be much wider than r²SCAN's, as it was by 1.5 to 2 eV in our tests of three dioxides.", "With spin–orbit coupling a gap in r²SCAN+rVV10 is usually too narrow, so it needn't be nearer the real one than the gap without.", "r²SCAN+rVV10 can choose the wrong magnetic order, or give one to a crystal that really has none."], "caution": "Some of these results are doubtful; see the notes after them.", "structure": {"cell": {"a": 6.201, "b": 8.114, "c": 7.347, "beta": 89.71}, "sites": [["Tl", "2i", 0, 0.2359, 0], ["In", "1g", 0.5, 0, 0.5], ["Pu", "1h", 0.5, 0.5, 0.5], ["Cl", "2m", 0.3208, 0, 0.2084], ["Cl", "2n", 0.2786, 0.5, 0.1881], ["Cl", "4o", 0.2514, 0.2367, 0.6178]], "relaxed_in": "r²SCAN+rVV10", "starting_structure": "a calculated one from the Alexandria database"}, "values": {"refractive_index_at_long_wavelengths": 1.79, "electronic_permittivity": 3.21, "refractive_index_at_589_nm": 1.82, "refractive_index_at_589_nm_by_polarisation": {"at 35° from a": 1.76, "along b": 1.83, "at 34° from c": 1.88}, "birefringence_at_long_wavelengths": 0.104, "birefringence_at_589_nm": 0.115, "abbe_number": 36, "onset_of_direct_absorption_at_1_per_μm_eV": 4.61, "onset_above_band_gap_eV": 1.5, "onset_of_direct_absorption_at_10_per_μm_eV": 5.68, "direct_absorption_at_589_nm_per_μm": 0, "efficiency_of_an_ideal_solar_cell_0.5_μm_thick_by_direct_absorption_percent": 0.1}, "ground_state": {"method": "r²SCAN+rVV10", "program": "dft", "energy_above_hull_meV_per_atom": 91, "magnetic_order": "ferromagnetic", "kind_of_order_is_decided_in_this_method": false}, "notes_on_the_results": {"notes": ["Every transition is moved up by 2.15 eV, which makes the least direct gap 3.27 eV, as in HSE06. The band gap in HSE06 is 3.11 eV, and without phonons nothing is absorbed between the two.", "The transition across r²SCAN+rVV10's least direct gap, at the zone-boundary point k = (0.5, 0, 0.5), is forbidden or nearly so: its Kane energy 2|p|²/m is under 0.01 eV. The first transition at that point whose mean Kane energy is 1 eV or more lies 2.36 eV higher.", "Direct absorption that is under 1 per μm, but can still matter in a thick piece, begins at the least direct gap of 3.27 eV.", "Some polarisation reaches 1 per μm at 4.23 eV, and at 5.06 eV all of them do, a spread of 0.83 eV. The first polarisation lies along b and the last nearly perpendicular to the bc plane, 90° apart. In between, the strongest absorption falls back to 0.80 per μm, at 4.34 eV.", "Up to 10 eV, the mean ε₂, smoothed by 0.1 eV, has peaks of 0.40 at 5.1 eV, 1.6 at 6.0 eV and 6.0 at 8.8 eV.", "Sunlight (AM1.5G) offers 1.3 mA/cm² above the band gap of 3.11 eV, of which a film 500 nm thick on a mirror, with no reflection at its front, absorbs 0.0 by direct transitions. With only the radiative loss of a perfect absorber with that gap, a film's efficiency would be 0.1%. That is as uncertain as the absorption near the edge.", "The shift exceeds the gap that it corrects, so the strength of the absorption near the edge is uncertain. Where that absorption is strong, the index is uncertain too, even at long wavelengths. In a magnet one shift for all transitions is crude, and those within an ion's own shell, which colour many such crystals, are missing. With Tl and Pu, spin–orbit coupling could lower the edge by anything from almost nothing to about 1.2 eV, and no value from this spectrum is corrected for that. If p, d or f levels of Tl and Pu form a band edge, spin–orbit coupling mixes them, which can brighten a weak or forbidden transition, though not one that parity forbids, and can shrink the spread between polarisations. r²SCAN+rVV10 misplaces the f levels of Pu, so the transitions from or to them are unreliable.", "The remaining notes are on the crystal's structure and ground state.", "The ground state's moments on plutonium are the spins alone, without the orbital moments that spin–orbit coupling brings. The real moments on plutonium, and their order, may be quite different, or they may vanish.", "The magnetic order is undecided, since the lowest states are too close to rank with confidence."]}, "run_times": {"this_property": ["HSE06 single point with band energies, 2 runs (12 atoms, 24 k-points, bands at 4 k-points, spin-polarised): 6.0 to 7.2 min each on 16 vCPUs (Intel Xeon).", "PBEsol+U single point, 2 runs (12 atoms, 8 k-points, spin-polarised): 14 to 22 s each on 4 vCPUs (Intel Xeon).", "PBEsol+U search for the lowest filling of the orbitals (12 atoms, 8 k-points, spin-polarised, light settings): 42 s on 4 vCPUs (Intel Xeon).", "r²SCAN+rVV10 single point with independent-particle optics, 2 runs (12 atoms, 108 k-points, spin-polarised): 69 s (1 k-point for the optics, 32 empty bands) and 8.4 min (77 empty bands, k·p interpolation between the k-points) on 16 vCPUs (Intel Xeon).", "Together these used 6.2 vCPU-hours."]}}